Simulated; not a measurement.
{"formula": "Sr2(OH)2BrCl", "space_group": "P3m1", "property": "spin–orbit splittings at the band edges", "method": {"name": "r²SCAN with spin–orbit coupling", "program": "dft", "known_error": "In our tests on 11 semiconductors with no atom heavier than tellurium, r²SCAN's split-off energies were typically 5% under the measured ones (in Carrier and Wei, arXiv:cond-mat/0403409), while its gaps are usually too narrow, and its spin splittings have had only one test against measurement (Sakano et al., arXiv:1205.3005)."}, "notes": ["The bands, and so the gap, were made self-consistent with spin–orbit coupling, with no atom moved.", "The remaining notes are on the crystal's structure and ground state.", "The gap in r²SCAN is typically 20 to 30% too narrow, by our tests."], "structure": {"cell": {"a": 4.174, "c": 10.26}, "sites": [["Sr", "1a", 0, 0, 0], ["Sr", "1b", "1/3", "2/3", 0.4827], ["O", "1c", "2/3", "1/3", 0.4204], ["O", "1c", "2/3", "1/3", 0.9373], ["H", "1c", "2/3", "1/3", 0.3263], ["H", "1c", "2/3", "1/3", 0.843], ["Br", "1a", 0, 0, 0.6833], ["Cl", "1b", "1/3", "2/3", 0.1813]], "relaxed_in": "r²SCAN", "starting_structure": "a calculated one from the Open Quantum Materials Database"}, "values": {"r²SCAN_gap_without_the_coupling_eV": 5.15, "r²SCAN_gap_with_the_coupling_eV": 5.0, "valence_top_at": "Γ", "conduction_bottom_at": "Γ", "valence_spin_splitting_meV": 0, "valence_spin_splitting_coefficient_α_eV_Å": "under 0.05", "conduction_spin_splitting_meV": 0, "conduction_spin_splitting_coefficient_α_eV_Å": "under 0.05"}, "ground_state": {"method": "r²SCAN", "program": "dft", "energy_above_hull_meV_per_atom": 1, "magnetic_order": "none"}, "notes_on_the_results": {"notes": ["Without the coupling, neither edge is a threefold level that lies clear of the other bands, so no split-off energy is given.", "Spins at the valence edge: the band's two branches lie within 1 meV of each other. Near Γ they have no splitting that is linear in k, or one with a coefficient under 0.05 eV Å.", "Spins at the conduction edge: the band's two branches lie within 1 meV of each other. Near Γ they have no splitting that is linear in k, or one with a coefficient under 0.05 eV Å."]}, "run_times": {"this_property": ["r²SCAN+SOC single point with band energies (8 atoms, 72 k-points, with a search for the band edges over many further k-points): 9 s on 16 vCPUs (AMD EPYC)."]}}